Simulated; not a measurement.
{"formula": "LiPbGdSe3", "space_group": "C2/m", "property": "orbital make-up of the electronic states", "method": {"name": "r²SCAN+rVV10, with Löwdin's projections of the states", "program": "our DFT code", "known_error": "In our tests on 61 crystals, our DFT code and VASP agreed within 0.05 eV on a centre and 1 point on a share nine times in ten, but another choice of orbitals often changes a share by 10 to 60% of itself, and typically moves a centre by 0.1 eV, or by 0.3 for an early metal's d and 0.7 for a metal's p."}, "notes": ["Our DFT code projects the states on free atoms' orbitals, made orthogonal by Löwdin's method, and our own script averages over energy, so counts and shares are approximate.", "A shell's centre is the mean energy of the middle 80% of its filled states, over all its element's atoms, and its marks are the means around their 10% and 90% points. Its count includes its share of the bonds, so a formally empty shell has one too.", "r²SCAN puts Gd's filled 4f states about 3 eV too high, and its empty ones too low.", "Energies are from the valence-band top, and states are counted down to −12 eV, or −17 for Pb 6s, Pb 6p, Gd 5d and Se 4p. A shell may have gaps between its marks, so its centre is a mean and needn't be a level. Weight in a distant band can pull a mark far out, and the centre too.", "The shares of the highest filled and the lowest empty state are means over any states that are degenerate with them. Those within 0.3 eV can differ, since a flatter band nearby can outweigh that state.", "The rest of the states lies in shells that aren't named, such as most elements' outer s, or in no orbital, as between the atoms. Most metals' empty p shells aren't projected on, so their neighbours' counts and shares take in part of that weight.", "The d shell of Gd is wide enough to take in part of the neighbours' states, so its weight in the filled states can be too high.", "These states are calculated without spin–orbit coupling, which would split Gd 4f, Pb 6p and Se 4p.", "The remaining notes are on the crystal's structure and ground state.", "Without spin–orbit coupling, the gap in r²SCAN+rVV10 of a compound of Pb, Bi or Po can be far wider than the real one, as it is in PbTe and Bi₂Te₃.", "With spin–orbit coupling a gap in r²SCAN+rVV10 is usually too narrow, so it needn't be nearer the real one than the gap without.", "r²SCAN+rVV10 can choose the wrong magnetic order, or give one to a crystal that really has none."], "caution": "The crystal's structure or ground state is in some doubt; see the notes after the results.", "values": {"filled_shells": {"Pb 6s": {"electrons_per_atom": 1.9, "centre_eV": -7.07, "lower_mark_eV": -8.7, "upper_mark_eV": -1.4}, "Pb 6p": {"electrons_per_atom": 1.5, "centre_eV": null, "lower_mark_eV": null, "upper_mark_eV": -1.2}, "Gd 5d": {"electrons_per_atom": 1.9, "centre_eV": null, "lower_mark_eV": null, "upper_mark_eV": -1.1}, "Gd 4f": {"electrons_per_atom": 7.1, "centre_eV": -4.61, "lower_mark_eV": -4.7, "upper_mark_eV": -4.6}, "Se 4p": {"electrons_per_atom": 4.8, "centre_eV": -1.9, "lower_mark_eV": -3.4, "upper_mark_eV": -0.6}}, "shares_within_0.3_eV_of_the_valence_band_top_percent": {"Se 4p": 83, "Pb 6s": 8, "Gd 5d": 3, "Pb 6p": 3, "Gd 4f": 1, "the rest": 2}, "shares_within_0.3_eV_of_the_conduction_band_bottom_percent": {"Gd 5d": 58, "Pb 6p": 18, "Se 4p": 9, "Gd 4f": 4, "the rest": 12}, "shares_of_the_highest_filled_state_percent": {"Se 4p": 74, "Pb 6s": 18, "Gd 5d": 3, "Pb 6p": 2, "Gd 4f": 1, "the rest": 2}, "shares_of_the_lowest_empty_state_percent": {"Gd 5d": 48, "Pb 6p": 31, "Se 4p": 5, "Gd 4f": 1, "the rest": 15}}, "structure": {"cell": {"a": 17.71, "b": 4.093, "c": 8.638, "beta": 104.02}, "sites": [["Li", "4i", -0.0005, 0, 0.6968], ["Pb", "4i", 0.3675, 0, 0.937], ["Gd", "4i", 0.3342, 0, 0.4096], ["Se", "2a", 0, 0, 0], ["Se", "2d", 0, 0.5, 0.5], ["Se", "4i", 0.1666, 0, 0.3553], ["Se", "4i", 0.1754, 0, 0.8232]], "relaxed_in": "r²SCAN+rVV10", "starting_structure": "a calculated one from the Open Quantum Materials Database"}, "ground_state": {"method": "r²SCAN+rVV10", "program": "our DFT code", "energy_above_hull_meV_per_atom": 41, "magnetic_order": "antiferromagnetic"}, "notes_on_the_results": {"notes": ["Part of Pb 6p lies far down, among the s bands, which pull its lower mark down to −11.6 eV, and can pull its centre too, which comes out at −3.57 eV, so neither is given as a value.", "Part of Gd 5d lies far down, among the s bands, which pull its lower mark down to −11.7 eV, and can pull its centre too, which comes out at −3.21 eV, so neither is given as a value.", "The remaining notes are on the crystal's structure and ground state.", "The ground state's band edges weren't searched for again with spin–orbit coupling, so its gap with that may be too wide."]}, "run_times": {"this_property": ["Our DFT code, r²SCAN+rVV10 single point with density of states (24 atoms, 147 k-points, 784-point k-mesh for the density of states, spin-polarised): 2.4 min on 16 vCPUs (AMD EPYC)."]}}